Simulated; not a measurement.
{"formula": "AgCoSe2", "space_group": "P2_1/m", "property": "plasma frequency and Fermi velocity", "method": {"name": "r²SCAN", "program": "The DFT code and BoltzTraP2 26.3.1", "known_error": "In our tests on 28 metals, its plasma frequencies missed the measured ones by 13% in the median and were mostly too high, most of all in the magnets Fe and FeSn, at 1.7 and 2.6 times the measured."}, "notes": ["BoltzTraP2 interpolated the bands from 900 irreducible k-points. The sums over the Fermi surface are at 300 K, without spin–orbit coupling. The plasma frequency is Drude's, unscreened. All electrons are taken to have one mean free path λ, which isn't calculated. Correlations that make electrons heavier are left out.", "The remaining notes are on the crystal's structure and ground state.", "r²SCAN puts Cu's and Ag's filled d levels too high, so such a compound's gap is typically 0.6 to 1.1 eV too narrow, and can close."], "caution": "Some of these results are doubtful; see the notes after them.", "structure": {"cell": {"a": 6.129, "b": 3.531, "c": 7.7, "beta": 105.29}, "sites": [["Ag", "2e", 0.2092, 0.25, 0.0014], ["Co", "2e", 0.7505, 0.25, 0.4968], ["Se", "2e", 0.1343, 0.25, 0.6649], ["Se", "2e", 0.3594, 0.25, 0.3377]], "relaxed_in": "r²SCAN", "starting_structure": "a calculated one from the Alexandria database"}, "values": {"plasma_frequency_eV": 0.25, "rms_fermi_velocity_1e5_m_per_s": 1.57, "resistivity_times_mean_free_path_1e-16_ohm_m2": null, "lowest_plasma_frequency_eV": 0.23, "highest_plasma_frequency_eV": 0.26, "resistivity_times_mean_free_path_along_best_axis_1e-16_ohm_m2": null, "resistivity_times_mean_free_path_along_worst_axis_1e-16_ohm_m2": null}, "ground_state": {"method": "r²SCAN", "program": "dft", "energy_above_hull_meV_per_atom": 14, "magnetic_order": "none"}, "notes_on_the_results": {"notes": ["The plasma frequency is 0.26 eV along b, 0.25 normal to the ab plane and 0.23 along a, with a root mean square of 0.25. On their own k-mesh, these sums have 0.019 states per eV and atom at the Fermi level.", "The resistivity times λ is 1200 × 10⁻¹⁶ Ω m² along b, 1400 at 4° from c and 1600 at 4° from the normal to the bc plane, with a harmonic mean of 1400. A product of over 999 isn't given as a value, since it is only rough, and the k-mesh's noise can make it far too low.", "In this method it has few carriers, whose number rests on a slight overlap of the bands, so these figures are only rough."]}, "run_times": {"this_property": ["r²SCAN single point with band energies (8 atoms, 144 k-points, bands at 130 k-points): 43 s on 4 vCPUs (Intel Xeon).", "r²SCAN single point with band energies, 4 runs (8 atoms, 144 k-points): from 9 s (bands at 320 k-points) to 21 s (bands at 900 k-points) on 16 vCPUs, summing to 55 s.", "BoltzTraP2, band interpolation and Boltzmann transport, 3 runs (8 atoms, 4 bands): from 2 s (130 irreducible k-points) to 4 s (900 irreducible k-points) on 4 vCPUs (AMD EPYC), summing to 8 s.", "Together these used 18 vCPU-minutes."]}}